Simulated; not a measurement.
{"formula": "BaSrCl2F2", "space_group": "P4mm", "property": "electric field gradients and quadrupole couplings", "method": {"name": "r²SCAN", "program": "dft", "known_error": "In our tests on 74 crystals, 83 quadrupole couplings of various elements lay typically 10% from the measured ones, and within 25% four times in five, though small ones can be far off."}, "notes": ["The gradients are for atoms at rest. Vzz is the tensor's principal value of largest size. A coupling is the size of eQVzz/h, for the isotope's tabulated quadrupole moment Q (Stone, IAEA, INDC(NDS)-0833, 2021). A site's number counts its element's sites in the structure's order.", "The remaining notes are on the crystal's structure and ground state.", "The gap of a halide in r²SCAN is typically 25 to 35% too narrow, by our tests."], "values": {"sites": {"Ba": {"Vzz_1e21_V_per_m2": -2.09, "asymmetry": 0.0, "isotope": "137Ba", "quadrupole_coupling_size_MHz": 11.9, "highest_NQR_line_MHz": 5.95}, "Sr": {"Vzz_1e21_V_per_m2": 1.9, "asymmetry": 0.0, "isotope": "87Sr", "quadrupole_coupling_size_MHz": 14.0, "highest_NQR_line_MHz": 2.33}, "Cl1": {"Vzz_1e21_V_per_m2": -2.46, "asymmetry": 0.0, "Vzz_axis": "along c (towards a neighbouring Ba)", "isotope": "35Cl", "quadrupole_coupling_size_MHz": 4.87, "highest_NQR_line_MHz": 2.43}, "Cl2": {"Vzz_1e21_V_per_m2": -0.113, "asymmetry": 0.0, "Vzz_axis": "along c (towards a neighbouring Sr)", "isotope": "35Cl", "quadrupole_coupling_size_MHz": 0.224, "highest_NQR_line_MHz": 0.112}, "F": {"Vzz_1e21_V_per_m2": -1.18, "asymmetry": 0.79}}}, "structure": {"cell": {"a": 4.266, "c": 7.128}, "sites": [["Ba", "1a", 0, 0, 0], ["Sr", "1b", 0.5, 0.5, 0.4043], ["Cl", "1a", 0, 0, 0.5506], ["Cl", "1b", 0.5, 0.5, 0.8419], ["F", "2c", 0.5, 0, 0.2163]], "relaxed_in": "r²SCAN", "starting_structure": "a calculated one from the Open Quantum Materials Database"}, "ground_state": {"method": "r²SCAN", "program": "dft", "energy_above_hull_meV_per_atom": 14, "magnetic_order": "none"}, "notes_on_the_results": {"notes": ["By Löwdin's projections, Cl1's p orbital along the axis of Vzz holds 1.84 electrons, and the two across it 1.83 each on average; Cl2's p orbital along the axis of Vzz holds 1.83 electrons, and the two across it 1.82 each on average. These counts move charge from anions to cations, so they compare only between sites with like neighbours, and to about 0.03 electron. In our tests an imbalance of under 0.2 electron followed the gradient poorly."]}, "run_times": {"this_property": ["r²SCAN single point with electric field gradients (6 atoms, 294 k-points): 9 s on 4 vCPUs (Intel Xeon).", "r²SCAN single point (6 atoms, 294 k-points): 8 s on 4 vCPUs (Intel Xeon).", "Together these used 68 vCPU-seconds."]}}